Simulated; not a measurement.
{"defect": "a vacancy of C", "place": "2.0 Å inside the electrode from interface 1", "stack": "amorphous HfO₂ between Ti₃AlC(001) electrodes", "series": ["A vacancy of C, in a stack of amorphous HfO₂ between Ti₃AlC(001) electrodes, by its depth", "The electrode's outermost C site at interface 1, in a stack of amorphous HfO₂ between Ti₃AlC(001) electrodes, by what takes it"], "model": "The clean cell has 285 atoms and an area of 139 Å², with sides of 11.8 and 11.8 Å. It repeats the electrode and the oxide with no vacuum, so it's a shorted capacitor with two interfaces, whose outer planes of metal are 18.5 Å apart. The electrode is 5 atomic planes of cubic antiperovskite Ti₃AlC(001), ending in its planes of Ti and Al, as a stand-in for TiAlC. It has r²SCAN's lattice. The oxide has its exact formula, with no further oxygen for the electrode. So thin a glass lies partly in layers along the electrodes. The learned potential PET-MAD melted the oxide and cooled it over 19 ps to its bulk's density, with springs that kept the electrode whole and the layers from mixing. r²SCAN took the lowest of 3 such stacks, tried 14 local disturbances on it (none of the last round lowered it by over 0.06 eV), and relaxed its atoms and period. It is one model, and a real interface has many structures. A barrier comes from a straight line through the oxide's inner potentials, extended towards the metal, though in a glass they can bend. ", "method": "Plane-wave PAW DFT, with waves that fade out about a cutoff of 510 eV and end at 561, a shifted 2×2×1 k-mesh and 0.2 eV of Gaussian smearing, extrapolated to none. The meta-GGA r²SCAN relaxed all the atoms. The screened hybrid HSE06, the meta-GGA LAK and the GGA PBEsol are single points on its structures. Each functional's last run had a search for lower electronic states, and a free spin unless a note says otherwise. A hybrid gives the oxide the widest gap of these, and is the least suited to the metal. The learned potential PET-MAD relaxed 15 starts at this site. r²SCAN relaxed 1 of the resulting forms. Before r²SCAN's lowest form was chosen, another learned potential relaxed 64 distortions of the best so far, which gave no new form to try. The lattice is the clean stack's. Every formation energy includes r²SCAN's step to a 4×4×1 mesh, which is −0.01 eV. The oxide's band edges are its bulk's in the same functional, lined up by the potential at its inner atoms. A glass's lie in the tails of its bands. The cell is neutral, so any charge on the defect comes from the electrodes, whose Fermi level sets it. Every value is for this cell's 7.2 × 10¹³ defects per cm², with no correction to a lone defect. Inside the oxide that density favours smaller charges, lowers a positive defect's levels and raises a negative one's. No value has vibrations or temperature.", "known_errors": "Against 10 measured barriers for electrons, in stacks with stoichiometric interfaces, HSE06 was 1.34 eV off on average (42% of their size), mostly too low. That failed our check, as it did no better between like cases than predicting no change. Against 8 measured barriers for electrons, in stacks with oxidised interfaces, HSE06 was 0.80 eV off on average (25% of their size), mostly too low. That failed our check, as it did no better between like cases than predicting no change. A defect's shift of the barrier had the measured sign in 9 of 9 cases in HSE06, as a median over sites, though 7 of those medians were under 0.1 eV. No formation energy or size of a shift was checked. Where this model's barriers differ from a real gate's, a defect inside the oxide can take another charge there, and its energy differs by about its charge times that. In r²SCAN, doubling the cell's area (at one k-point) lowered the formation energies of charged defects inside the oxide by 0.07 to 0.21 eV in HfO₂ (four cases, averaging 3.5% of their mean size) and by 0.4 to 0.5 eV in SiO₂ (three, 23%). It moved two in amorphous Al₂O₃ by −0.1 and +0.7 eV, the second of which had rebuilt the small cell's glass, and two at an interface by up to 0.06 eV. A harder search, from other random starts, agreed within 0.02 eV in 22 of 23 sampled cases, and lowered one O vacancy in a glass by 1.4 eV (23%). Both used only PET-MAD. Further starts from another learned potential lowered 5 of 50 cases by over 0.1 eV, by a median of 0.4 eV (19%) and up to 4.8, and the method says whether this case had those. No search annealed, so a lower form can still be missed, above all in a glass.", "notes": ["In r²SCAN and PBEsol the oxide's inner atoms hold a little charge at the Fermi level, in the tails of the electrode's states or in states of their own.", "With a free spin HSE06 makes a false magnet of this electrode (0.10 μB on its average atom), so its values here have no spin.", "In LAK and r²SCAN the spins of far atoms differ from the clean stack's, which adds noise to that energy.", "In HSE06, LAK, r²SCAN and PBEsol the program warned that some Bader basins are unstable, as they can be in a metal, so those atoms' charges are less sure."], "conventions": "A formation energy exchanges atoms with graphite. A solid element has its r²SCAN structure and no spin. Edges and peaks count from the Fermi level, and the near atoms' places from the defect, with z rising through the oxide from interface 1 to 2. The barrier runs from the Fermi level to the oxide's conduction edge. The bands' shift fades towards a far electrode because the two are shorted. The barrier's shift follows that of the bands back to the nearer interface, and a positive one raises the electrode's effective work function.", "the_site_in_the_clean_stack_in_r²SCAN": [{"atom": "C66", "bonds_angstrom": ["Ti 2.07", "Ti 2.08", "Ti 2.09", "Ti 2.09", "Ti 2.11", "Ti 2.14"], "bader_charge": -2.33}], "formation_energy_eV": {"HSE06": 2.72, "LAK": 2.15, "r²SCAN": 2.51, "PBEsol": 2.57}, "electron_barrier_of_the_clean_interface_eV": {"HSE06": 1.19, "LAK": 0.94, "r²SCAN": 0.91, "PBEsol": 0.75}, "shift_of_that_barrier_eV": {"HSE06": 0.02, "LAK": 0.0, "r²SCAN": 0.01, "PBEsol": 0.0}, "agreement_of_the_functionals": {"formation_energy": "the same sign in all, with a spread of 0.57 eV, or 23% of its mean size", "shift_of_the_barrier": "within 0.02 eV of zero in all, with a spread of 0.02 eV"}, "relaxed_structure": {"r²SCAN": {"bonds_angstrom": {"Ti78": {"C80": 2.12, "Ti77": 2.82, "Al54": 2.83, "Ti75": 2.88, "Al53": 2.89, "Al93": 2.9, "Ti86": 2.91, "Al94": 2.91, "Ti46": 2.92}, "Ti77": {"C70": 2.12, "Al94": 2.78, "Al85": 2.79, "Ti65": 2.8, "Ti78": 2.82, "Ti46": 2.92, "Al45": 2.97, "Al54": 3.01, "Ti86": 3.08}, "Ti75": {"C76": 2.13, "Al93": 2.76, "Al91": 2.82, "Ti65": 2.84, "Ti78": 2.88, "Al51": 2.89, "Al53": 2.89, "Ti46": 2.93, "Ti86": 2.94}, "Ti65": {"C64": 2.13, "Al85": 2.73, "Al91": 2.74, "Ti77": 2.8, "Ti75": 2.84, "Ti46": 2.9, "Al51": 2.99, "Al45": 3.0, "Ti86": 3.12}, "Ti46": {"C26": 2.12, "Al45": 2.8, "Al51": 2.87, "Ti65": 2.9, "Ti78": 2.92, "Ti77": 2.92, "Ti75": 2.93, "Al54": 2.97, "Al53": 3.05}, "Ti86": {"O218": 2.0, "O140": 2.39, "Al93": 2.72, "Ti78": 2.91, "Ti75": 2.94, "Al94": 3.07, "Ti77": 3.08, "Al85": 3.11, "Ti65": 3.12}}, "distances_across_the_vacancy_angstrom": {"Ti77–Ti65": {"now": 2.8, "clean": 2.92}, "Ti78–Ti86": {"now": 2.91, "clean": 2.92}, "Ti75–Ti65": {"now": 2.84, "clean": 2.93}, "Ti78–Ti46": {"now": 2.92, "clean": 2.94}, "Ti77–Ti46": {"now": 2.92, "clean": 2.94}, "Ti78–Ti77": {"now": 2.82, "clean": 2.94}}, "largest_move_of_a_host_atom_angstrom": {"within 5 Å": 0.11, "beyond": 0.03}, "near_atoms_angstrom": {"Ti78": [-1.36, -1.44, -0.12], "Ti77": [1.46, -1.37, 0.05], "Ti65": [1.42, 1.43, 0.08], "Ti75": [-1.42, 1.44, -0.06], "Ti46": [0.14, 0.06, -2.13], "Ti86": [-0.3, -0.05, 2.21], "Al91": [0.0, 2.77, 2.0], "Al85": [2.8, 0.09, 2.02], "Al93": [-2.98, 0.07, 1.75], "Al94": [0.12, -3.06, 1.8], "Al53": [-2.91, 0.01, -2.08], "Al54": [0.03, -2.91, -2.1], "Al51": [0.0, 2.92, -2.09], "Al45": [2.94, 0.04, -2.11], "C80": [-2.9, -2.89, 0.0], "O218": [-0.3, -0.99, 3.97], "C70": [2.92, -2.89, -0.09], "C76": [-2.92, 2.95, -0.1], "C64": [2.92, 2.95, 0.01], "O140": [-0.41, 1.81, 3.71], "C26": [0.0, -0.01, -4.24]}}}, "electrons": {"HSE06": {"oxide_edges_nearest_the_defect_in_the_clean_stack_eV": {"valence": -4.36, "conduction": 1.19}, "bader_charges": {"Ti78": 0.81, "Ti77": 0.87, "Ti75": 0.85, "Ti65": 0.92, "Ti46": 0.72, "Ti86": 1.13}, "their_changes_from_the_clean_stack": {"Ti78": -0.42, "Ti77": -0.35, "Ti75": -0.36, "Ti65": -0.27, "Ti46": -0.5, "Ti86": -0.26}, "shift_of_the_oxide's_bands_eV_by_distance_from_that_interface": {"4 Å": 0.03, "6 Å": 0.02, "9 Å": 0.01, "12 Å": 0.0, "14 Å": 0.0}}, "LAK": {"oxide_edges_nearest_the_defect_in_the_clean_stack_eV": {"valence": -3.65, "conduction": 0.94}, "bader_charges": {"Ti78": 0.95, "Ti77": 0.99, "Ti75": 1.0, "Ti65": 1.06, "Ti46": 0.87, "Ti86": 1.19}, "their_changes_from_the_clean_stack": {"Ti78": -0.42, "Ti77": -0.39, "Ti75": -0.37, "Ti65": -0.29, "Ti46": -0.5, "Ti86": -0.3}, "spin_on_the_near_atoms_muB": 0.91, "shift_of_the_oxide's_bands_eV_by_distance_from_that_interface": {"4 Å": 0.01, "6 Å": 0.0, "9 Å": 0.0, "12 Å": 0.0, "14 Å": 0.0}}, "r²SCAN": {"oxide_edges_nearest_the_defect_in_the_clean_stack_eV": {"valence": -3.54, "conduction": 0.91}, "bader_charges": {"Ti78": 0.83, "Ti77": 0.87, "Ti75": 0.88, "Ti65": 0.91, "Ti46": 0.76, "Ti86": 1.1}, "their_changes_from_the_clean_stack": {"Ti78": -0.4, "Ti77": -0.36, "Ti75": -0.34, "Ti65": -0.29, "Ti46": -0.46, "Ti86": -0.28}, "spin_on_the_near_atoms_muB": 0.61, "shift_of_the_oxide's_bands_eV_by_distance_from_that_interface": {"4 Å": 0.01, "6 Å": 0.0, "9 Å": 0.0, "12 Å": 0.0, "14 Å": 0.0}}, "PBEsol": {"oxide_edges_nearest_the_defect_in_the_clean_stack_eV": {"valence": -3.14, "conduction": 0.75}, "bader_charges": {"Ti78": 0.7, "Ti77": 0.72, "Ti75": 0.73, "Ti65": 0.74, "Ti46": 0.66, "Ti86": 1.0}, "their_changes_from_the_clean_stack": {"Ti78": -0.37, "Ti77": -0.34, "Ti75": -0.32, "Ti65": -0.29, "Ti46": -0.41, "Ti86": -0.26}, "spin_on_the_near_atoms_muB": 0.0, "shift_of_the_oxide's_bands_eV_by_distance_from_that_interface": {"4 Å": 0.01, "6 Å": 0.0, "9 Å": 0.0, "12 Å": 0.0, "14 Å": 0.0}}}, "run_times": ["search of the defect's forms with the learned potential PET-MAD (284 atoms): 349 s on 16 vCPUs (AMD EPYC).", "relaxation with r²SCAN (285 atoms): 162 s on 16 vCPUs (AMD EPYC).", "single point with r²SCAN, 3 runs (284 to 285 atoms): 2,310 to 3,974 s each on 32 vCPUs (AMD EPYC, Intel Xeon).", "relaxation with r²SCAN, 2 runs (284 to 285 atoms): 1,094 to 2,701 s each on 32 vCPUs (AMD EPYC).", "relaxations with a learned potential, and not DFT (284 atoms): 6 s on one shared H100.", "single point with r²SCAN, 2 runs (284 to 285 atoms): 128 to 148 s each on one H200.", "single point with HSE06, 3 runs (284 to 285 atoms): 103 to 978 s each on one H200.", "single point with LAK, 2 runs (284 to 285 atoms): 3,416 to 4,637 s each on 32 vCPUs (AMD EPYC, Intel Xeon).", "single point with PBEsol, 2 runs (284 to 285 atoms): 959 to 1,385 s each on 32 vCPUs (AMD EPYC, Intel Xeon)."]}